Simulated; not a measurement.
{"formula": "GaMo4S8", "space_group": "F-43m", "property": "relaxed structure and ground state", "method": {"name": "PBE0", "program": "dft", "in_general": "The crystal is relaxed with density functional theory in a plane-wave PAW code, using PBE0, a hybrid functional with a quarter of exact exchange, with spin. DFT starts from a learned potential's guess (PET-MAD or PET-OMat) where that lies near the starting structure, and from the starting structure too where the guess goes far. A few collinear magnetic orders are tried wherever a moment survives, and the relaxation keeps the starting symmetry unless such an order lowers it. All this is at 0 K, for perfectly ordered crystals, without zero-point energy, spin–orbit coupling, a Hubbard U or long-range dispersion forces. Here r²SCAN relaxes each crystal first and searches its magnetic orders. PBE0 then relaxes it again on a coarser k-mesh, and its energy is corrected to the usual mesh by the change that r²SCAN shows between the two. In HSE06, where we tested it, that leaves an error of about 2 meV per atom in an insulator, and up to 20 in a metal. Where both functionals give a crystal no moments and a gap of over 0.15 eV, and r²SCAN shows that the coarser mesh displaces its structure, that is corrected in the same way."}, "structure": {"cell": {"a": 9.739}, "sites": [["Ga", "4a", 0, 0, 0], ["Mo", "16e", 0.3985, 0.3985, 0.3985], ["S", "16e", 0.1356, 0.1356, 0.1356], ["S", "16e", 0.633, 0.633, 0.633]], "relaxed_in": "PBE0", "starting_structure": "a measured one from the Crystallography Open Database", "before_relaxation": {"space_group": "F-43m", "cell": {"a": 9.74}, "sites": [["Ga", "4a", 0, 0, 0], ["Mo", "16e", 0.3974, 0.3974, 0.3974], ["S", "16e", 0.135, 0.135, 0.135], ["S", "16e", 0.6343, 0.6343, 0.6343]]}}, "values": {"volume_Å3_per_atom": 17.76, "density_g_per_cm3": 5.11, "formation_energy_eV_per_atom": -0.904, "band_gap_eV": 1.56, "least_direct_gap_eV": 1.59, "magnetic_order": "ferromagnetic", "net_spin_moment_μB_per_formula_unit": 1.0, "largest_atomic_spin_moment_μB": 0.19}, "measured": ["Measured at an unlisted temperature: a = 9.740 Å (Journal of Solid State Chemistry, 1984; COD 1008242). The relaxed volume is the same. In the measured cell, the relaxed fractional coordinates put every atom within 0.03 Å of its measured place."], "notes_on_the_results": {"notes": ["Relaxed GaMo₄S₈: space group F-43m, 13 atoms in the primitive cell, 17.76 Å³ per atom, 5.11 g/cm³", "Neighbours: Ga has 4 S at 2.29 Å [GaS₄ tetrahedron]. Mo has 6 S (3 at 2.32 and 3 at 2.60 Å) and 3 Mo at 2.79 Å [MoS₆ octahedron, uneven bonds, angles 74 to 104°]. S1 has 1 Ga at 2.29 Å and 3 Mo at 2.60 Å. S2 has 3 Mo at 2.32 Å.", "Formation energy: −0.904 eV per atom, from α-Ga (space group Cmce), bcc Mo (space group Im-3m) and orthorhombic S₈ (space group Fddd).", "Magnetism: ferromagnetic, with a net moment of 1.00 μB per formula unit (μ₀M = 0.050 T). The moments within atomic spheres, whose radii are about 0.4 of each atom's shortest bond and so grow with it, are Mo 0.18 μB. This order is the lowest that a search in r²SCAN found from 20 collinear starts. PBE0 didn't give both parallel and opposed spins in states that can be compared, so no energy between orders is given. In r²SCAN itself, the best order with opposed spins lies 0.7 meV per Mo above parallel spins.", "This order strains the crystal by up to 0.9% and shifts atoms by up to 0.04 Å, which is averaged out in the structure above. Before that averaging, half of Mo has 6 S (2 at 2.31, 1 at 2.33 and 3 at 2.59 Å) and half has 6 S at 2.33 to 2.62 Å.", "r²SCAN had relaxed the crystal to 18.04 Å³ per atom.", "Band gap (PBE0): 1.56 eV, indirect, from X to W. Both edges belong to the minority spin. The least direct gap within one spin is 1.59 eV, at X. On this structure r²SCAN's gap is 0.22 eV, from X to Γ, and its least direct gap within one spin is 0.27 eV."]}, "run_times": {"this_calculation": ["r²SCAN single point, 24 runs: from 7 s (13 atoms, 5×5×5 k-mesh, light settings) to 49 s (26 atoms, 72 k-points, spin-polarised, light settings) on 4 vCPUs, summing to 9.3 min.", "r²SCAN single point, 8 runs (spin-polarised): from 10 s (13 atoms, 192 k-points) to 21 s (26 atoms, 96 k-points) on 16 vCPUs, summing to 2.1 min.", "r²SCAN relaxation, 2 runs (13 atoms, spin-polarised): 14 s (6×6×6 k-mesh, 5 steps) and 54 s (200 k-points, 11 steps) on 16 vCPUs (AMD EPYC).", "r²SCAN relaxation (13 atoms, 192 k-points, spin-polarised, 2 steps): 29 s on 4 vCPUs (AMD EPYC 9R45).", "PBE0 single point, 2 runs (13 atoms, spin-polarised): 26 s (3×3×3 k-mesh) and 2.5 min (4×4×4 k-mesh) on 16 vCPUs.", "PBE0 single point (26 atoms, 32 k-points, spin-polarised): 2.3 min on 32 vCPUs (Intel Xeon).", "PBEsol+U single point, 4 runs (spin-polarised): from 7 s (13 atoms, 16 k-points) to 13 s (26 atoms, 8 k-points) on 4 vCPUs, summing to 38 s.", "PBEsol+U search for the lowest filling of the orbitals, 2 runs (spin-polarised, light settings): 46 s (13 atoms, 16 k-points) and 5.4 min (26 atoms, 8 k-points) on 4 vCPUs (AMD EPYC).", "PBE0 single point, with its SCF unconverged, 2 runs (13 atoms, 4×4×4 k-mesh, spin-polarised): 79 s to 2.6 min each on 16 vCPUs.", "PBE0 single point (26 atoms, 32 k-points, spin-polarised): 13 min on 32 vCPUs (AMD EPYC).", "PBE0 single point, 2 runs (13 atoms, 4×4×4 k-mesh): 41 to 44 s each on 16 vCPUs.", "PBE0 relaxation (13 atoms, 4×4×4 k-mesh, spin-polarised, 7 steps): 8.1 min on 16 vCPUs (AMD EPYC).", "PBE0 relaxation (26 atoms, 32 k-points, spin-polarised, 8 steps): 5.0 min on 32 vCPUs (AMD EPYC).", "r²SCAN single point with band energies, 2 runs (13 atoms, 192 k-points, spin-polarised): 12 s (bands at 13 k-points) and 19 s (bands at 95 k-points) on 16 vCPUs (AMD EPYC).", "PBE0 single point with band energies (13 atoms, 3×3×3 k-mesh, bands at 5 k-points, spin-polarised): 51 s on 16 vCPUs (AMD EPYC).", "Together these used 17 vCPU-hours."]}}